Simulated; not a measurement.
{"formula": "CdIn2Te4", "space_group": "I-4", "property": "an insulator's quasiparticle gap, as photoemission measures it", "method": {"name": "G₀W₀, starting from the crystal as relaxed in r²SCAN+rVV10", "program": "dft", "settings": {"start": "r²SCAN"}, "as_run": ["G₀W₀ from r²SCAN, by the DFT code, on the structure that r²SCAN+rVV10 relaxed in the DFT code, with the screening's full dependence on frequency and without spin–orbit coupling or phonons."], "by_quantity": ["band gap, least direct gap: G₀W₀ from r²SCAN"], "in_general": "One step of many-body perturbation theory corrects a starting functional's band edges for screened exchange and correlation. Excitons, phonons and spin–orbit coupling, which usually lower absorption edges, are left out. Started from r²SCAN it averaged 0.1 eV above 24 simple solids' measured gaps, and started from HSE06 0.3, scattering by 0.2. From r²SCAN, shallow filled d levels left gaps too narrow, by 1.4 eV in CuCl and 0.5 in ZnO, probably partly because our basis is incomplete. The DFT code calculates the quasiparticle levels. Our own scripts extrapolate them in plane waves and k-points, interpolate the corrections onto the crystal's denser bands, and for heavy atoms may estimate spin–orbit coupling from its effect in r²SCAN."}, "notes": ["G₀W₀ from r²SCAN, by the DFT code, on the structure that r²SCAN+rVV10 relaxed in the DFT code, with the screening's full dependence on frequency and without spin–orbit coupling or phonons."], "structure": {"cell": {"a": 6.292, "c": 12.475}, "sites": [["Cd", "2a", 0, 0, 0], ["In", "2b", 0, 0, 0.5], ["In", "2c", 0, 0.5, 0.25], ["Te", "8g", 0.2236, 0.2721, 0.6376]], "relaxed_in": "r²SCAN+rVV10", "starting_structure": "a measured one from the Crystallography Open Database"}, "values": {"band_gap_by_G₀W₀_from_r²SCAN_in_eV": 1.87, "least_direct_gap_by_G₀W₀_from_r²SCAN_in_eV": 1.87, "excess_of_the_least_direct_gap_over_the_band_gap_by_G₀W₀_from_r²SCAN_in_eV": 0}, "notes_on_the_results": {"notes": ["Band gap by G₀W₀: 1.87 eV, direct, at Γ.", "In r²SCAN without rVV10, G₀W₀'s two edge states lie 1.37 eV apart. With bare exact exchange in place of r²SCAN's exchange and correlation they would lie 6.3 eV apart, so screening takes back 4.4 eV. The quasiparticles' weights Z are 0.77 at the top and 0.79 at the bottom.", "Convergence: 64 k-points, with the screening and the empty bands cut off at 100 eV, give an unconverged 1.84 eV. Extrapolating the mesh, from 32 and 64 points, changes that by +0.01 eV. Extrapolating the basis, by runs with harder PAW files and cutoffs of up to 260 eV on a coarser mesh, and by a remainder that is fitted to higher cutoffs in small cells, changes it by +0.02 eV. The numerical error is about ±0.05 eV, mostly from the basis.", "Spin–orbit coupling narrows r²SCAN's gap by 0.27 eV, and with its effect on each edge G₀W₀ would give about 1.60 eV."], "on_the_method": {"caveats": ["The numerical error is about ±0.05 eV, mostly from the basis."], "uncertainty_of_the_calculation": {"band gap": "0.05 eV"}}}, "run_times": {"this_calculation": ["G₀W₀@r²SCAN quasiparticle energies with their ground state, 3 runs (7 atoms): from 17 s (32 k-points, 616 bands, 100 eV screening cutoff) to 40 s (4 k-points, 2,413 bands, 260 eV screening cutoff) on 16 vCPUs (AMD EPYC), summing to 89 s.", "G₀W₀@r²SCAN quasiparticle energies with their ground state, 3 runs (7 atoms, 4 k-points): from 13 s (616 bands, 100 eV screening cutoff) to 39 s (1,251 bands, 165 eV screening cutoff) on 4 vCPUs (Intel Xeon), summing to 74 s.", "r²SCAN+rVV10 single point with band energies (7 atoms, 36 k-points, bands at 9 k-points): 10 s on 4 vCPUs (Intel Xeon).", "r²SCAN single point, 2 runs (7 atoms): 8 s (36 k-points) and 15 s (144 k-points) on 4 vCPUs (Intel Xeon).", "r²SCAN single point with band energies, 2 runs (7 atoms, 36 k-points): 8 s (bands at 3 k-points) and 20 s (bands at 49 k-points) on 4 vCPUs (Intel Xeon).", "r²SCAN+SOC single point with band energies (7 atoms, 36 k-points, with a search for the band edges over many further k-points): 12 s on 16 vCPUs (AMD EPYC).", "Together these used 36 vCPU-minutes."]}}